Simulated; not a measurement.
{"formula": "SrBi2F11", "space_group": "Ibam", "property": "optical response and colour of a metal", "method": {"name": "r²SCAN", "program": "dft", "known_error": "In our tests on 21 metals, its reflectance near 633 nm missed the measured one by 4 percentage points in the median, but by 19 to 28 in copper, TiN and AuAl₂, and in an earlier test by 38 in VN."}, "notes": ["The spectrum is that of independent particles, without local fields or spin–orbit coupling. The free electrons' damping isn't calculated, but taken as 0.1 eV. The transitions between bands are smeared by 0.1 eV, and their lifetimes, which would smooth peaks and dips, are left out.", "A reflectance is a flat surface's at normal incidence, and the colour is that of its mirror reflection in daylight. They and ε are means over polarisations. The film is free-standing and has that mean ε, and the sunlight is AM1.5G. The sphere is far smaller than the wavelength, and a value for a range is a mean over photon energy. The dip is the lowest clear local minimum from 390 to 750 nm, and its place is only rough.", "The lowest plasmon is taken as the first energy at which ε₁ rises through zero with an ε₂ under 2, or under 5 if that zero is sharp. The strongest peak of energy loss can lie far higher."], "caution": "The crystal's structure or ground state is in some doubt; see the notes after the results.", "structure": {"cell": {"a": 8.121, "b": 10.342, "c": 11.325}, "sites": [["Sr", "4a", 0, 0, 0.25], ["Bi", "8j", 0.1398, 0.3194, 0], ["F", "4d", 0.5, 0, 0], ["F", "8j", 0.1301, 0.7178, 0], ["F", "16k", 0.1028, 0.1887, 0.1349], ["F", "16k", 0.2387, 0.0737, 0.3729]], "relaxed_in": "r²SCAN", "starting_structure": "a calculated one from the Alexandria database"}, "values": {"unscreened_plasma_energy_of_free_electrons_eV": 1.47, "least_unscreened_plasma_energy_over_polarisations_eV": 0.23, "polarisation_of_plasmon_and_onset": "along b", "lowest_plasmon_eV": 1.4, "interband_onset_eV": 0.67, "width_of_clear_window_above_plasmon_eV": 3.83, "reflectance_percent": {"450 nm": 7, "550 nm": 4, "633 nm": 3, "650 nm": 3}, "permittivity_at_633_nm": {"ε1": 2.0, "ε2": 0.04}, "dip_in_reflectance": {"wavelength_nm": 720, "reflectance_percent": 2}, "interband_ε2": {"0.5 eV": 0.06, "0.75 eV": 1.7, "1 eV": 1.9, "1.25 eV": 0.59, "1.5 eV": 0.15, "2 eV": 0.01, "3 eV": 0.76, "5 eV": 0.32}, "colour_CIELAB": {"L*": 25, "a*": -2, "b*": -11, "C*": 12}, "sunlight_absorbed_by_an_opaque_piece_percent": 86, "daylight_through_a_10_nm_film_percent": 99, "width_of_hyperbolic_range_eV": 0.4, "absorption_of_a_small_sphere_in_water_um2_per_um3": {"400 to 700 nm": 2.4, "700 to 1350 nm": 8.9}, "mean_interband_ε2_from_800_to_2500_nm": 1.0}, "ground_state": {"method": "r²SCAN", "program": "dft", "energy_above_hull_meV_per_atom": 55, "magnetic_order": "none"}, "notes_on_the_results": {"notes": ["The free electrons' plasma energy is 1.47 eV (1.7 along a, 1.9 along b and 0.2 along c). The plasmon is given for light polarised along b, where the crystal conducts best. With the transitions between bands, the lowest plasmon lies at 1.40 eV, where that polarisation's ε₁ rises through zero and ε₂, with the free electrons' part, is 0.64. By axis, the lowest plasmons are: 1.45 eV (a zero at 0.75 eV is too damped) along a, 1.40 eV along b and 6.64 eV along c.", "Up to 8 eV, the mean ε₂ of the transitions between bands has 5 peaks, of which the lowest in energy and the most prominent are 2.5 at 0.9 eV, 0.76 at 3.0 eV, 3.0 at 5.5 eV and 3.2 at 6.1 eV. For light polarised along b, the ε₂ of the transitions between bands first reaches 1 at 0.67 eV. It stays under 1 from the plasmon up to 5.23 eV, which is a clear window of 3.83 eV.", "At 633 nm, depending on the polarisation, it reflects 1% along a, 1% along b and 7% along c, a contrast of 6 points.", "Between 0.5 and 5 eV, a small sphere of it in water absorbs with its most prominent peak at 1.10 eV, where its cross-section for each volume is 20 μm² per μm³ and ε is −1.9 + 2.3i for the polarisation that absorbs most. The sphere's plasmon needs ε₁ near −3.5 and a small ε₂.", "From 0.3 eV, the lowest energy that is looked at, to 0.70 eV the crystal is hyperbolic: ε₁ is negative for one polarisation and positive for another, and in both larger in size than ε₂. The loss matters least at 0.45 eV, where ε is −12 + 3.2i along a, −13 + 3.7i along b and 2.5 + 0.06i along c. Its upper end is set by the negative ε₁, and just beyond it ε is −2.3 + 2.4i along b. The next widest such range is from 1.16 to 1.38 eV.", "The remaining notes are on the crystal's structure and ground state.", "The ground state's Fermi level lies about 0.7 eV above a gap of about 1.5 eV, with 2 electrons between them for every 28 atoms.", "By the formula's charges, its Bi has a partly filled s shell, so in the real crystal those ions may split into two valences and open a gap. In our tests BaBiO₃, SrBiO₃ and BiO₂ were metals with one Bi site, but had gaps in lower forms with two."]}, "run_times": {"this_property": ["r²SCAN single point with independent-particle optics (28 atoms, 144 k-points, 72-point k-mesh for the optics, 268 bands, k·p interpolation between the k-points): 84 s on 16 vCPUs (AMD EPYC)."]}}